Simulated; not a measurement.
{"subject": "Segregation of Ru in place of Cu to the coincidence interface of Al-terminated θ-CuAl2(001) with two sheets of graphene", "series": ["Guests in place of Cu at the coincidence interface of Al-terminated θ-CuAl2(001) with two sheets of graphene, in which the guest changes", "Ru in place of Cu at the interfaces of CuAl2 (θ phase), in which the other material or the faces that meet changes"], "method": "Plane-wave PAW r²SCAN+rVV10, at a cutoff of 450 eV, with no spin–orbit coupling, zero-point energy or entropy. The periodic cell has 170 sites and one guest for every 1.08 nm² of the interface, 8.5 Å from its images. Its size is fixed, and its second interface, whose atoms are held, is 13.3 Å away across the CuAl2. The learned potential PET-MAD proposed forms at the interface from 32 starts. r²SCAN+rVV10 relaxed 3 of those forms, mostly the likeliest to be lowest. The perfect crystal, in a cell of 96 sites, was searched likewise. Throughout, the perfect crystal included, the guest replaces one Cu atom. It may prefer another sort of site, which isn't compared here. A guest beside a vacancy wasn't tried, and a large one may lie lower there. Nor was it tried on the sites of the C or inside that, where it may lie lower. Relaxations ran to 0.015 eV/Å, looser than the program's default, on 5 k-points with a Gaussian smearing of 0.25 eV. Each energy is a single point on 27 k-points, at a smearing of 0.15 eV, with a search for lower electronic states, extrapolated to no smearing. In those the program solves a few k-points and interpolates to the rest, which isn't its default, and the search's trials take a coarser mesh. The other cells' meshes are about as dense. The other methods are such single points on r²SCAN+rVV10's lowest structures, scaled to their own volume of CuAl2: rev-vdW-DF2 (390 eV, lengths × 1.0121) and RPBE+D4 (390 eV, lengths × 0.9952). Neighbours are an element's atoms up to 1.25 times as far as its nearest. A segregation energy is a form's energy less that of the guest's lowest form in the perfect crystal, so a negative one means that the interface binds it. Whether the guest would dissolve or precipitate isn't tested.", "known_errors": "In our tests on 6 cases at interfaces, twice the area moved the lowest segregation energy by 0.04 eV on average (8% of the mean size, and at most 0.11 eV), and the change in the work of separation by 0.07 eV on average (8% of the mean size, and at most 0.18 eV). Harder searches on other potentials found a form over 0.05 eV lower, in the bulk or at the interface, in none of 20 random cases, and on the faces in 4 of 20. None of those tests had a compound wire or SiO2. ", "lab_check": "Too few measurements could be compared to pass or fail our segregation energies at interfaces. Against the only one, a loosely measured enthalpy at Al's interface with Al₂O₃, r²SCAN bound the guest too weakly, by 57% of the measured size.", "clean_interface": {"method": "r²SCAN+rVV10", "surface_cells_of_wire_and_partner": [3, 20], "angle_between_their_shortest_lattice_vectors_deg": 15.0, "wire_strain_percent": 0, "partner_principal_strains_percent": [3.5, -0.4], "wire_thickness_A": 13.3, "partner_thickness_A": 6.5, "wire_atoms_in_a_full_layer": 18, "wire_atoms_added_at_the_interface": 0, "wires_outer_layers": [{"atoms": 12, "spacing_from_the_partners_first_layer_A": 3.49}, {"atoms": 6, "spacing_from_the_partners_first_layer_A": 4.45}], "pairs_across_the_interface": {"Al-C": {"shortest_A": 3.5}, "Cu-C": {"shortest_A": 4.48}}, "work_of_separation_J_m2": 0.35, "work_of_parting_one_layer_within_the_wire_J_m2": 2.4, "found_by": "learned potentials' searches over translations and the number of the wire's formula units, with the lowest forms relaxed in r²SCAN+rVV10. The orientation and termination were chosen, and the interface was kept sharp."}, "doubts": ["Some of these results are doubtful; see the notes after them."], "in_the_perfect_crystal": [{"form": "in place of Cu", "r²SCAN+rVV10": {"site_without_the_guest": {"neighbours": "2 Cu at a mean 2.39 Å and 8 Al at a mean 2.55 Å", "Voronoi_volume_A3": 12.0}, "guest_to_neighbours_A": {"Cu": [2.48, 2.49], "Al": [2.53, 2.53, 2.53, 2.53, 2.53, 2.53, 2.53, 2.54]}, "guest_Voronoi_volume_A3": 12.0, "largest_move_of_the_host_A": 0.09, "guest_Bader_charge_e": -4.14}}], "at_the_interface": [{"form": "in place of Cu, 2.7 Å from the plane", "such_places_per_nm2": 1.86, "r²SCAN+rVV10": {"site_without_the_guest": {"neighbours": "1 Cu at a mean 2.47 Å and 8 Al at a mean 2.54 Å", "Voronoi_volume_A3": 13.6}, "guest_to_neighbours_A": {"Al": [2.46, 2.46, 2.48, 2.48, 2.58, 2.58, 2.6, 2.6], "Cu": [2.55]}, "guest_Voronoi_volume_A3": 13.7, "largest_move_of_the_host_A": 0.23, "guest_Bader_charge_e": -4.28, "segregation_energy_eV": -0.21}}, {"form": "in place of Cu, 2.7 Å from the plane", "such_places_per_nm2": 1.86, "r²SCAN+rVV10": {"site_without_the_guest": {"neighbours": "1 Cu at a mean 2.45 Å and 8 Al at a mean 2.53 Å", "Voronoi_volume_A3": 13.4}, "guest_to_neighbours_A": {"Al": [2.46, 2.46, 2.46, 2.47, 2.57, 2.59, 2.59, 2.6], "Cu": [2.54]}, "guest_Voronoi_volume_A3": 13.6, "largest_move_of_the_host_A": 0.26, "guest_Bader_charge_e": -4.31, "segregation_energy_eV": -0.2}}, {"form": "in place of Cu, 2.7 Å from the plane", "such_places_per_nm2": 1.86, "r²SCAN+rVV10": {"site_without_the_guest": {"neighbours": "1 Cu at a mean 2.45 Å and 8 Al at a mean 2.53 Å", "Voronoi_volume_A3": 13.4}, "guest_to_neighbours_A": {"Al": [2.46, 2.46, 2.47, 2.48, 2.57, 2.58, 2.59, 2.6], "Cu": [2.54]}, "guest_Voronoi_volume_A3": 13.6, "largest_move_of_the_host_A": 0.26, "guest_Bader_charge_e": -4.3, "segregation_energy_eV": -0.19}}], "lowest_form": {"segregation_energy_eV": {"r²SCAN+rVV10": -0.21, "rev-vdW-DF2": -0.19, "RPBE+D4": -0.33}, "agreement": "The methods agree on the sign. In r²SCAN+rVV10, rev-vdW-DF2 and RPBE+D4 the interface binds the guest. They span 0.14 eV, or 42% of the largest."}, "cohesion": {"method": "The cell is parted between its two materials by 13 Å of vacuum, with a dipole correction, and relaxed. The change in the work of separation is the guest's energy on the faces less that in its lowest form at the interface (Rice and Wang's measure), so a positive one strengthens it and a negative one embrittles it. This is ideal brittle parting, with no plasticity, and it matters only as far as the guest gathers there. r²SCAN+rVV10 relaxed 1 of the potential's forms on the faces. The two materials stay joined at the cell's second interface.", "lab_check": "This sort missed its lab check, of the sign of a guest's effect on adhesion. With the guest in the lowest form that counted on either face, r²SCAN (in some cases r²SCAN+rVV10) had the right sign in 12 of 13 cases where it lowers a measured adhesion, and in 6 of 11 where it raises one (3 of 11 before we found values on oxides' faces unsound, and stopped counting them). With the guest kept on the wire's face those were 9 of 13 and 9 of 11. Most of the measurements are loose, and a bare face can be far more reactive than a real one.", "doubts": ["Some of these results are doubtful; see the notes after them."], "with_the_guest_on_the_face_of_the_wire": {"form": "in place of Cu, 0.9 Å beneath the outermost plane of the face of CuAl2", "r²SCAN+rVV10": {"site_without_the_guest": {"neighbours": "1 Cu at a mean 2.45 Å and 8 Al at a mean 2.53 Å", "Voronoi_volume_A3": 13.6}, "guest_to_neighbours_A": {"Al": [2.46, 2.46, 2.47, 2.48, 2.57, 2.57, 2.6, 2.6], "Cu": [2.54]}, "guest_Voronoi_volume_A3": 13.9, "largest_move_of_the_host_A": 0.27, "guest_Bader_charge_e": -4.33, "change_in_work_function_eV": 0.08, "segregation_energy_eV": -0.24}, "change_in_work_of_separation_eV_per_guest": {"r²SCAN+rVV10": -0.02, "rev-vdW-DF2": 0.0, "RPBE+D4": 0.02}, "at_this_coverage": {"r²SCAN+rVV10": {"J_m2": 0.0, "percent_of_the_clean_work": -0.9}}, "agreement": "In r²SCAN+rVV10, rev-vdW-DF2 and RPBE+D4 the value is within 0.05 eV of zero."}, "with_the_guest_on_the_face_of_the_other_material": "No form there counted, so there's no value, though that parting may be the easier one.", "notes_on_the_results": {"doubts": ["In RPBE+D4, on the faces, the program questioned a state or an energy (dispersion_reference_change)."]}}, "structure": {"about": "The lowest form at the interface, relaxed in r²SCAN+rVV10, in Å, from the guest outwards. The interface is normal to z.", "cell": [[5.99, 5.99, 0.0], [-11.981, 5.99, 0.0], [-0.42, -0.42, 19.72]], "atoms": "Ru 0.00 0.00 0.00; Al -0.85 -2.12 0.93; Al 0.86 2.12 0.93; Al -2.16 0.80 0.92; Al 2.16 -0.79 0.92; Cu 0.00 -0.01 -2.55; Al -0.94 2.02 -1.31; Al 0.95 -2.02 -1.30; Al 2.03 0.96 -1.31; Al -2.03 -0.96 -1.31; Cu -2.99 2.98 -0.06; Cu 3.00 -2.98 -0.05; Cu -2.99 -2.99 -0.03; Al 0.96 -4.04 0.92; Al -0.96 4.04 0.92; Al -3.96 0.93 -1.39; Al 3.96 -0.93 -1.38; Al -0.93 -3.97 -1.39; Al 0.93 3.97 -1.39; Al 0.97 2.03 -3.72; Al 4.11 1.02 0.97; Al -4.11 -1.02 0.98; Al -0.98 -2.04 -3.72; Al 2.03 -0.96 -3.73; Al -2.03 0.96 -3.73; C 0.33 0.40 4.42; C -0.67 -0.60 4.42; C 1.72 0.00 4.41; C -0.08 1.80 4.41; C -0.27 -1.99 4.41; C -2.07 -0.20 4.41; Cu -2.98 2.98 -2.52; Cu 2.99 -2.98 -2.51; Cu 2.99 2.99 -2.49; Cu -0.01 -0.01 -4.91; C 2.13 -1.39 4.40; C -1.47 2.20 4.40; C 1.12 -2.40 4.41; C -2.47 1.20 4.40; C 2.72 1.00 4.42; C 0.93 2.80 4.42; C -1.27 -3.00 4.41; C -3.07 -1.20 4.41; Al -5.04 2.05 0.90; Al -3.96 -0.97 -3.72; Al 3.96 0.96 -3.72; Al 0.97 -3.95 -3.74; Al -0.96 3.95 -3.74; C 2.32 2.40 4.42; Al 5.08 -2.06 0.89; Al -2.05 5.03 -1.40; Al 2.05 -5.03 -1.40; C -2.67 -2.59 4.42; C 3.52 -1.80 4.41; C -1.87 3.59 4.41; C 1.53 -3.79 4.41; Cu -6.02 0.04 -0.14; Cu 6.02 -0.04 -0.14; C 4.12 0.60 4.42; C -3.87 1.60 4.41; C -4.46 -0.79 4.41; C 4.52 -0.79 4.42; C -0.87 4.60 4.41; Al -3.92 5.04 0.87; Al 3.89 -5.08 0.86; Cu 2.99 2.98 -4.90; Cu 3.00 -2.99 -4.92; Cu -2.99 3.00 -4.93; Al 2.04 0.93 -6.10; Al 0.95 -2.05 -6.11; Al -2.06 -0.97 -6.10; Al -0.95 2.03 -6.12; Al -5.03 3.92 -1.39; Cu -6.01 0.02 -2.57; Al 5.04 -3.92 -1.38; C 0.52 -4.79 4.41; Cu 6.02 -0.01 -2.57; Al -5.02 2.04 -3.74; Al 5.03 -2.03 -3.74; C -4.87 0.60 4.41; C 3.92 -3.19 4.42; C 2.92 -4.19 4.42; C -3.27 4.00 4.41; C -4.27 3.00 4.42; C 5.12 1.60 4.42; C -5.47 -1.80 4.42; Cu -0.02 -0.03 -7.31; Al 0.94 3.93 -6.10; Al -3.93 0.95 -6.11; Al 3.95 -0.94 -6.11; Al -3.94 5.02 -3.75; Al 3.95 -5.01 -3.75; C 5.92 -1.20 4.42; C -6.26 1.00 4.42; Cu -5.98 0.01 -4.94; Cu 6.00 0.00 -4.95; C 5.32 -3.59 4.43; C -1.06 0.74 7.73; C -0.66 -0.66 7.79; C 0.74 -1.07 7.74; C 3.32 -5.59 4.42; C -0.06 1.73 7.71; C 1.74 -0.06 7.72; C 1.33 1.32 7.73; C -1.67 -1.67 7.73; C 6.32 -2.59 4.43; Al 5.04 2.05 -6.11; Al 2.07 -5.03 -6.11; C -2.45 1.13 7.73; Al -2.04 5.05 -6.11; C 1.13 -2.46 7.73; C 6.92 -0.20 4.42; C -0.46 3.13 7.71; C 3.13 -0.47 7.71; C -1.26 -3.06 7.71; C -3.06 -1.26 7.72; Cu 2.97 2.97 -7.31; C 0.14 -3.46 7.71; C -3.46 0.13 7.71; C 2.34 2.33 7.79; Cu -2.98 3.01 -7.33; Cu 3.01 -2.99 -7.33; C -7.26 0.00 4.42; C -2.86 2.53 7.78; C 2.53 -2.86 7.79; C -1.85 3.54 7.73; C 3.54 -1.85 7.73; Al 0.91 2.00 -8.44; Al 2.02 -0.96 -8.44; Al -2.07 0.94 -8.44; Al -1.00 -2.09 -8.44; C 4.13 0.54 7.73; C 3.74 1.93 7.73; Al 5.05 -3.93 -6.11; Al -5.02 3.95 -6.13; C -4.06 -2.26 7.74; C -4.85 0.54 7.73; C 0.55 -4.85 7.73; C -4.26 2.93 7.75; C 2.94 -4.26 7.77; Al 0.98 -3.92 -8.44; Al 3.94 0.92 -8.44; Al -3.95 -0.98 -8.44; Al -0.92 3.97 -8.44; C 8.31 -0.60 4.42; C 4.93 -2.27 7.72; C -2.26 4.92 7.72; Cu -5.97 0.01 -7.33; Cu 6.00 0.01 -7.33; C -5.26 1.93 7.72; C 5.53 0.14 7.78; C 1.93 -5.26 7.72; C -5.45 -1.87 7.73; Cu -0.08 -0.08 -9.69; C -5.85 -0.47 7.79; C 5.93 -1.27 7.75; C -4.65 4.33 7.72; Al -5.01 2.07 -8.45; Al 5.07 -2.02 -8.45; C -3.65 5.33 7.71; C -6.65 2.33 7.71; Cu 2.91 2.91 -9.69; Cu -2.94 3.03 -9.70; Cu 3.04 -2.95 -9.70; Al -3.91 5.07 -8.45; C -7.25 -0.06 7.77; C -7.65 1.33 7.73; Cu -5.94 0.04 -9.70; Cu 6.03 0.05 -9.70; Al -8.00 0.98 -8.45"}, "notes_on_the_results": {"doubts": ["In RPBE+D4, at the interface, the program questioned a state or an energy (dispersion_reference_change)."]}, "run_times": ["r²SCAN+rVV10 stresses of the perfect crystal, for its lattice, in the DFT code (6 atoms): 122 s on 16 vCPUs (AMD EPYC).", "relaxations with the learned potential PET-MAD, which propose the guest's sites, 3 runs (96 to 170 atoms): 147 to 358 s each on 16 vCPUs (AMD EPYC, Intel Xeon).", "r²SCAN+rVV10 relaxation, 7 runs (96 to 170 atoms): 96 to 1,174 s each on 8 vCPUs (AMD EPYC, AMD EPYC 9755, Intel Xeon 6975P-C).", "r²SCAN+rVV10 single point, with a search for lower electronic states, in the DFT code (96 atoms): 404 s on 8 vCPUs (Intel Xeon).", "r²SCAN+rVV10 single point, with a search for lower electronic states, in the DFT code, 2 runs (96 to 170 atoms): 18 to 36 s each on one H100.", "rev-vdW-DF2 stresses of the perfect crystal, for its lattice, in the DFT code (6 atoms): 88 s on 16 vCPUs (AMD EPYC).", "rev-vdW-DF2 single point, with a search for lower electronic states, in the DFT code, 2 runs (96 atoms): 165 to 207 s each on 8 vCPUs (AMD EPYC, AMD EPYC 9755).", "RPBE+D4 stresses of the perfect crystal, for its lattice, in the DFT code (6 atoms): 64 s on 16 vCPUs (AMD EPYC).", "RPBE+D4 single point, with a search for lower electronic states, in the DFT code, 2 runs (96 atoms): 210 to 230 s each on 8 vCPUs (AMD EPYC, AMD EPYC 9755).", "r²SCAN+rVV10 relaxation, in which at least one calculation stopped for want of memory, 3 runs: 397 to 1,612 s each on 8 vCPUs (AMD EPYC 9755).", "r²SCAN+rVV10 relaxation, 2 runs (170 atoms): 23 to 30 s each on one H100.", "r²SCAN+rVV10 single point, with a search for lower electronic states, in the DFT code, 2 runs (170 atoms): 30 to 40 s each on one H200.", "r²SCAN+rVV10 single point, with a search for lower electronic states, in the DFT code, 3 runs (170 atoms): 157 to 236 s each on 32 vCPUs (AMD EPYC).", "rev-vdW-DF2 single point, with a search for lower electronic states, in the DFT code (170 atoms): 276 s on 16 vCPUs (AMD EPYC).", "rev-vdW-DF2 single point, with a search for lower electronic states, in the DFT code, 2 runs (170 atoms): 19 to 22 s each on one H200.", "RPBE+D4 single point, with a search for lower electronic states, in the DFT code (170 atoms): 231 s on 16 vCPUs (AMD EPYC).", "RPBE+D4 single point, with a search for lower electronic states, in the DFT code, 2 runs (170 atoms): 18 to 20 s each on one H200.", "r²SCAN+rVV10 relaxation (170 atoms): 850 s on 16 vCPUs (AMD EPYC).", "rev-vdW-DF2 single point, with a search for lower electronic states, in the DFT code (170 atoms): 26 s on one H100.", "RPBE+D4 single point, with a search for lower electronic states, in the DFT code (170 atoms): 23 s on one H100."]}